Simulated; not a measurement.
{"formula": "Ni9GaAs2", "space_group": "P4/mmm", "property": "electric field gradients and quadrupole couplings", "method": {"name": "r²SCAN", "program": "our DFT code", "known_error": "In our tests on 74 crystals, 83 quadrupole couplings of various elements lay typically 10% from the measured ones, and within 25% four times in five, though small ones can be far off."}, "notes": ["The gradients are for atoms at rest. Vzz is the tensor's principal value of largest size. A coupling is the size of eQVzz/h, for the isotope's tabulated quadrupole moment Q (Stone, IAEA, INDC(NDS)-0833, 2021). A site's number counts its element's sites in the structure's order.", "The gradient at Ni1, Ni2, Ni3 and Ni4 is less sure than the known error says. In our repeats of gradients over 0.3 × 10²¹ V/m² that passed our other checks, our DFT code's and VASP's sizes differed by over a quarter at 17 of 48 sites of Ni and 12 of 44 of Ir, against 4% of all others."], "caution": "Some of these results are doubtful; see the notes after them.", "structure": {"cell": {"a": 3.542, "c": 10.629}, "sites": [["Ni", "1a", 0, 0, 0], ["Ni", "2e", 0, 0.5, 0.5], ["Ni", "2g", 0, 0, 0.3361], ["Ni", "4i", 0, 0.5, 0.1682], ["Ga", "1c", 0.5, 0.5, 0], ["As", "2h", 0.5, 0.5, 0.3289]], "relaxed_in": "r²SCAN", "starting_structure": "a calculated one from the Alexandria database"}, "values": {"sites": {"Ni1": {"Vzz_1e21_V_per_m2": -3.93, "asymmetry": 0.0, "isotope": "61Ni", "quadrupole_coupling_size_MHz": 15.4, "highest_NQR_line_MHz": 7.7}, "Ni2": {"Vzz_1e21_V_per_m2": -6.36, "asymmetry": 0.03, "isotope": "61Ni", "quadrupole_coupling_size_MHz": 24.9, "highest_NQR_line_MHz": 12.5}, "Ni3": {"Vzz_1e21_V_per_m2": -6.37, "asymmetry": 0.0, "isotope": "61Ni", "quadrupole_coupling_size_MHz": 25.0, "highest_NQR_line_MHz": 12.5}, "Ni4": {"Vzz_1e21_V_per_m2": -5.13, "asymmetry": 0.14, "isotope": "61Ni", "quadrupole_coupling_size_MHz": 20.1, "highest_NQR_line_MHz": 10.1}, "Ga": {"Vzz_1e21_V_per_m2": 0.06, "asymmetry": 0.0, "isotope": "69Ga", "quadrupole_coupling_size_MHz": 0.259, "highest_NQR_line_MHz": 0.129}, "As": {"Vzz_1e21_V_per_m2": 0.67, "asymmetry": 0.0, "Vzz_axis": "along c", "isotope": "75As", "quadrupole_coupling_size_MHz": 5.06, "highest_NQR_line_MHz": 2.53}}}, "ground_state": {"method": "r²SCAN", "program": "our DFT code", "energy_above_hull_meV_per_atom": 37, "magnetic_order": "none"}, "notes_on_the_results": {"notes": ["By Löwdin's projections, As's p orbital along the axis of Vzz holds 1.23 electrons, and the two across it 1.24 each on average. These counts move charge from anions to cations, so they compare only between sites with like neighbours, and to about 0.03 electron. In our tests an imbalance of under 0.2 electron followed the gradient poorly.", "At Ni1, Ni2, Ni3, Ni4 and Ga, a coarser mesh of k-points may change the gradient by up to a quarter, or by 0.04 × 10²¹ V/m² where it is small."]}, "run_times": {"this_property": ["Our DFT code, r²SCAN single point with electric field gradients (12 atoms, 1,352 k-points): 13 s on 16 vCPUs (AMD EPYC).", "Our DFT code, r²SCAN single point with electric field gradients (12 atoms, 726 k-points): 40 s on 4 vCPUs (AMD EPYC).", "Our DFT code, r²SCAN single point (12 atoms, 726 k-points): 43 s on 4 vCPUs (AMD EPYC).", "Together these used 9.0 vCPU-minutes."]}}